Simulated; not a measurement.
{"formula": "Sc4Ge2O", "space_group": "I4/mmm", "property": "magnetic moments under pressure", "method": {"name": "r²SCAN, from cells of slightly less and more volume with the shape and atoms relaxed, at 0 K", "program": "dft", "known_error": "In our tests of r²SCAN on three strongly magnetic metals, the net moment's fall with pressure was within 12% of the measured one in two of them, but three times too small in YFe₂, and in 29 crystals whose d ln m/d ln V was 1 or more, another meta-GGA found no magnetic order in half, and typically differed by a factor of two in the rest."}, "notes": ["The remaining notes are on the crystal's structure and ground state.", "r²SCAN can give a metal moments that are too large, or that the real one lacks, and can choose the wrong order."], "structure": {"cell": {"a": 4.156, "c": 14.691}, "sites": [["Sc", "4c", 0, 0.5, 0], ["Sc", "4e", 0, 0, 0.1728], ["Ge", "4e", 0, 0, 0.3618], ["O", "2a", 0, 0, 0]], "relaxed_in": "r²SCAN", "starting_structure": "a calculated one from the Alexandria database"}, "values": {"log_moment_slope_with_log_volume": 0.49, "hydrostatic_bulk_modulus_GPa": 102}, "ground_state": {"method": "r²SCAN", "program": "dft", "energy_above_hull_meV_per_atom": 99, "magnetic_order": "ferromagnetic"}, "notes_on_the_results": {"notes": ["With 2% less and more volume (steps of 0.02 in ln V), and the shape and atoms relaxed, in the same magnetic order, the pressure changes by +2.13 and −1.96 GPa, which is a bulk modulus of 102 GPa. Each 1% of volume changes a by 0.29% and c by 0.41%.", "The integral of the spin density's size, which is 0.27 μB per atom, changes by −1.05% when squeezed and by +0.92% when stretched, so d ln m/d ln V is 0.49. The net moment changes by −0.014 and +0.011 μB per formula unit."]}, "run_times": {"this_property": ["r²SCAN relaxation in a fixed cell, 5 runs (7 atoms, 800 k-points, spin-polarised): from 12 s (2 steps) to 24 s (4 steps) on 16 vCPUs (AMD EPYC), summing to 80 s."]}}